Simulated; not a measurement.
{"material": "amorphous Ti₈₀Nb₁₄Pb₆ oxide", "nominal_atomic_percent": {"Nb": 4.65, "O": 66.78, "Pb": 1.99, "Ti": 26.58}, "how_its_cells_were_made": "The learned potential PET-MAD-S 1.6 cooled 6 melts of about 100 atoms (starting temperature 2800 to 3100 K) at 61 to 69 K/ps, with its pressure corrected to DFT's, to 45% of their starting temperature, and then to 300 K in a few ps. VASP, in r²SCAN+rVV10 without spin, then relaxed each glass's atoms and volume at 0 K. Springs kept the hot anions from pairing. So fast a quench leaves more disorder than a real glass has, and the composition may really crystallise or unmix.", "cells": 6, "density": {"method": "The volume that VASP's r²SCAN+rVV10 gave after the learned potential's quench.", "known_error": "It was 4% from the measured density (root mean square) in 45 oxide glasses and dense films.", "g_per_cm3": 4.45}, "thermal_conductivity": {"method": "Calculated by the harmonic theory of Allen and Feldman, in r²SCAN+rVV10 without spin, by our plane-wave PAW DFT code. That relaxed each cell's atoms again at its volume, to 0.003 eV/Å, and found its force constants by perturbation theory, at 500 eV and Γ. They were interpolated to 4×4×4 wavevectors, with the long-ranged forces of the Born charges. A mode's diffusivity sums its couplings to the others by the heat flux, and we gave that sum's delta function a Gaussian's standard deviation of 1.1 to 1.2 meV, which is four spacings of the lower half of the modes. The modes have Bose–Einstein statistics, and the structure is frozen at every temperature. Anharmonicity, the long free paths of sound waves, any electrons' heat and a film's interfaces are left out.", "known_error": "It usually reads low, and it failed its check on films. For about 55 bulk oxide glasses at room temperature, it gave a median 0.8 of the measured value, and 0.65 to 1.1 for eight in ten. About a quarter of those were measured as diffusivities, which we multiplied by our own heat capacities. For 19 oxide and nitride films the median was 0.8 too, but that range was 0.5 to 1.6, and it predicted the changes between one laboratory's films no better than assuming none. In–Zn and In–Ga–Zn oxides read 0.45 to 0.75, and no oxide of Hf or Zr could be checked. Other temperatures are nearly unchecked, and the cold values can be much lower still, as Si₃N₄'s was at 100 K.", "numerical_tests": "In tests on three to fourteen oxide cells each, other k-points, a higher cutoff or HSE06 moved the value at 300 K by under 2%. Twice the atoms moved Al₂O₃'s by 2%, and SiO₂'s by −1 ± 8%. VASP's force constants, with our own sum, agreed within 3% in two cells.", "cautions": ["Some of these results are doubtful; see the notes after them."], "at_300_k_w_per_m_k": 1.05, "its_standard_error_over_the_cells": 0.03, "by_cell_at_300_k_w_per_m_k": {"1": 1.13, "2": 1.08, "3": 0.995, "4": 1.02, "5": 0.944, "6": 1.14}, "thermal_diffusivity_at_300_k_mm2_per_s": 0.41, "by_temperature_w_per_m_k": {"100 K": 0.463, "150 K": 0.687, "200 K": 0.85, "250 K": 0.967, "300 K": 1.05, "400 K": 1.16, "500 K": 1.22, "600 K": 1.25}, "notes_on_the_results": {"cautions": ["In cell 3, some interpolated modes away from Γ are imaginary, and are left out."]}}, "minimum_thermal_conductivity": {"method": "Cahill and Pohl's formula, for comparison, with the speeds of sound from Voigt's averages of VASP's r²SCAN+rVV10 elastic constants. For those a learned potential proposed how the ions follow a strain.", "known_error": "For about 75 oxides and nitrides, the value at 300 K was a median 1.0 times the measured one, and 0.7 to 1.6 for eight in ten. Such cells' Young's moduli average about a fifth under the measured ones, so the speeds are probably a tenth low.", "longitudinal_and_transverse_speeds_km_per_s": [5.94, 3.18], "at_300_k_w_per_m_k": 1.1, "at_high_temperature_w_per_m_k": 1.3}, "thermodynamics": {"method": "Our harmonic sums over the same r²SCAN+rVV10 modes of our DFT code, at constant volume.", "known_error": "They weren't checked against measurements. They leave out anharmonicity, expansion, the glass transition and the configurational entropy.", "heat_capacity_j_per_g_k": {"100 K": 0.214, "150 K": 0.341, "200 K": 0.443, "250 K": 0.519, "300 K": 0.575, "400 K": 0.648, "500 K": 0.69, "600 K": 0.715}, "vibrational_entropy_at_300_k_j_per_k_and_mole_of_atoms": 18.0, "zero_point_energy_mev_per_atom": 72.8}, "vibrations": {"method": "Our sums over the same harmonic r²SCAN+rVV10 modes and Allen–Feldman diffusivities of our DFT code, with the cells pooled. A participation ratio is 1 where all atoms share a mode's energy equally.", "known_error": "They weren't checked against measurements. In four cells of various glasses, VASP's wavenumbers agreed within about 5 cm⁻¹ (root mean square). So small a cell describes the lowest band poorly, and overstates a localised mode's participation ratio.", "columns": ["per cent of the modes", "their mean diffusivity in mm²/s", "per cent of the conductivity at 300 K", "their mean participation ratio at Γ", "per cent of the infrared intensity at Γ, by the Born charges of every cell"], "by_wavenumber_per_cm": {"0 to 50": [1.4, 0.766, 3.7, 0.04, 0.1], "50 to 100": [5.0, 0.558, 9.1, 0.22, 0.7], "100 to 150": [7.1, 0.526, 12.0, 0.4, 1.8], "150 to 200": [8.4, 0.468, 12.3, 0.44, 4.3], "200 to 250": [9.0, 0.442, 12.0, 0.46, 6.2], "250 to 300": [9.0, 0.422, 10.9, 0.46, 9.2], "300 to 350": [8.2, 0.399, 9.0, 0.46, 9.6], "350 to 400": [7.7, 0.373, 7.4, 0.45, 10.5], "400 to 450": [7.1, 0.34, 5.8, 0.44, 9.4], "450 to 500": [7.0, 0.318, 4.9, 0.41, 11.3], "500 to 550": [6.3, 0.289, 3.7, 0.39, 10.3], "550 to 600": [5.3, 0.287, 2.8, 0.36, 7.6], "600 to 650": [5.0, 0.26, 2.2, 0.31, 7.4], "650 to 700": [2.8, 0.219, 0.9, 0.28, 3.7], "700 to 750": [2.3, 0.292, 0.9, 0.3, 1.6], "750 to 800": [2.7, 0.341, 1.1, 0.3, 2.4], "800 to 850": [2.5, 0.311, 0.8, 0.23, 2.1], "850 to 900": [2.0, 0.306, 0.5, 0.17, 1.1], "900 to 950": [1.1, 0.199, 0.2, 0.1, 0.7], "950 to 1000": [0.1, 0.085, 0.0, 0.07, 0.0]}}, "dielectric_response": {"method": "Perturbation theory in r²SCAN+rVV10 by our DFT code, on a shifted 2×2×2 mesh, with the ions' part from the harmonic modes at Γ. One soft mode can dominate that part in a cell, so these are medians over every cell.", "known_error": "These weren't themselves checked against measurements. In 356 oxide cells both constants were a median 2% above those of a method in VASP, whose static constant erred by about 25% against measured oxides. That one was 1.6 to 1.8 times too high for five of nine films with much La or Zr, and only 0.4 to 0.6 of the four highest measured constants, those of Nb₂O₅, SrTa₂O₆, LaLuO₃ and a bismuth borate.", "electronic_dielectric_constant": 5.57, "static_dielectric_constant": 33.3, "mean_born_charges_e": {"Nb": 6.5, "O": -2.67, "Pb": 3.56, "Ti": 5.32}}, "run_times": ["r²SCAN+rVV10 relaxation, perturbation theory with a field and Allen–Feldman sums in our DFT code, 6 runs (99 to 103 atoms): 515 to 644 s each on 16 vCPUs (AMD EPYC)."]}